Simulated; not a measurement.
{"formula": "NaLi3TiS4", "space_group": "P-43m", "property": "refractive index and optical absorption", "method": {"name": "r²SCAN by independent particles, moved to HSE06's gap, without excitons, local fields, phonons or spin–orbit coupling", "program": "dft", "known_error": "In our tests on 54 crystals with direct gaps over 1.2 eV, it missed the refractive index measured below the gap by 3% on average, while Abbe numbers were about a quarter too high, and absorption near the edge was often only half the measured."}, "notes": ["The onsets share the error of HSE06's gap. In our tests on 150 semiconductors to which it gave 1 to 4 eV, HSE06 missed the measured gap by 0.3 eV on average, and was up to about 1 eV too narrow in ionic ones.", "The remaining notes are on the crystal's structure and ground state.", "The gap in r²SCAN is typically 20 to 30% too narrow, by our tests."], "values": {"refractive_index_at_long_wavelengths": 1.97, "electronic_permittivity": 3.87, "refractive_index_at_589_nm": 2.06, "abbe_number": 15, "onset_of_direct_absorption_at_1_per_μm_eV": 4.08, "onset_above_band_gap_eV": 0.35, "onset_of_direct_absorption_at_10_per_μm_eV": 4.16, "direct_absorption_at_589_nm_per_μm": 0, "efficiency_of_an_ideal_solar_cell_0.5_μm_thick_by_direct_absorption_percent": 0.0}, "structure": {"cell": {"a": 5.906}, "sites": [["Na", "1a", 0, 0, 0], ["Li", "3c", 0, 0.5, 0.5], ["Ti", "1b", 0.5, 0.5, 0.5], ["S", "4e", 0.2801, 0.2801, 0.2801]], "relaxed_in": "r²SCAN", "starting_structure": "a calculated one, made by putting other elements into a structure from the Materials Project or the Crystallography Open Database and relaxing it with the learned potential PET-OMat"}, "ground_state": {"method": "r²SCAN", "program": "dft", "energy_above_hull_meV_per_atom": 23, "magnetic_order": "none"}, "notes_on_the_results": {"notes": ["Every transition is moved up by 0.82 eV, which makes the least direct gap 4.00 eV, as in HSE06. The band gap in HSE06 is 3.74 eV, and without phonons nothing is absorbed between the two.", "The transition across r²SCAN's least direct gap, at M, is forbidden or nearly so: its Kane energy 2|p|²/m is under 0.01 eV. The first transition at that point whose mean Kane energy is 1 eV or more lies 1.46 eV higher.", "Up to 11 eV, the mean ε₂, smoothed by 0.1 eV, has 6 peaks, of which the lowest in energy and the most prominent are 5.8 at 4.4 eV, 5.7 at 4.9 eV, 5.6 at 6.1 eV and 4.5 at 6.8 eV."]}, "run_times": {"this_property": ["HSE06 single point with band energies (9 atoms, 54 k-points, bands at 2 k-points): 9 s on 16 vCPUs (AMD EPYC).", "r²SCAN single point with independent-particle optics (9 atoms, 5×5×5 k-mesh, 71 bands, k·p interpolation between the k-points): 12 s on 4 vCPUs (AMD EPYC).", "r²SCAN single point with independent-particle optics (9 atoms, 5×5×5 k-mesh, 1 k-point for the optics, 23 empty bands): 5 s on 4 vCPUs (AMD EPYC).", "Together these used 3.5 vCPU-minutes."]}}